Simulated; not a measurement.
{"material": "amorphous Y₁O₀.₉₁N₀.₃₉ on InP", "family": "amorphous insulators on silicon, germanium and other cubic channels", "design": {"channel": "InP", "host": "Y", "guest": null, "share": 0.4, "nitrogen": 0.3}, "what": "one periodic stack of partly crystallised Y₁O₀.₉₁N₀.₃₉ and InP(001), with two interfaces", "formula": "In48Y61N27O63P40", "method": "A stack is periodic, with two abrupt interfaces on InP(001), and has no native oxide, interlayer, hydrogen or fixed charge. Both of the channel's faces end in In. The insulator has just enough extra anions to take the electrons of the faces' cut bonds. The insulator was melted and quenched between the faces by the learned potential PET-MAD, with every mass set to 25 u, under restraints that keep the channel whole, its back bonds free of anions, the anions apart and the film unpolarised. Then r²SCAN relaxed it for up to about eight steps at one k-point, with the channel's inner planes held, and lined up the two sides by the potentials at their atoms. The insulator's edges are medians over 6 cells of the glass alone, which PET-MAD quenched and r²SCAN relaxed. They are from PBE0 with 1/ε∞ of exact exchange, in one snapshot of PET-MAD's zero-point and 300 K vibrations. The channel's edges are HSE06's at r²SCAN's lattice, with the valence edge raised as spin–orbit coupling raises r²SCAN's. The code is our DFT code, but for the channel's lattice and spin–orbit shift and the glass's ε∞, which are VASP's.", "check_against_measurements": {"summary": "This method failed its check, against internal photoemission from one group on 12 channels and photoemission from seven groups on silicon. Between channels, a change in the insulator's conduction edge over the channel's valence edge was 0.68 eV off (root mean square), where 0.5 was allowed and predicting no change gives 0.70. A change of insulator was 0.69 eV off for electrons, against 0.64, and 0.87 for holes, against 0.92. Without silica, both were about twice as far off as predicting no change. Against internal photoemission, the conduction edges of insulators other than silica lay 0.5 eV too low on silicon, on average, and 0.5 eV too high on germanium. Barriers for holes were 0.7 eV too high on average, and Al₂O₃'s and HfO₂'s on silicon 0.9 to 2.3 eV too high. Nine of the alloy channels weren't compared, SiGe among them. The channel's gap, which the barrier for electrons subtracts, is unchecked, as are the density, the permittivity and the bonds.", "properties": {}}, "caveats": ["The potential feels no long-range field, and it sets where the ions near the interface end up, and so the interface's dipole. Melting eight pairs again in r²SCAN moved their mean barriers by up to 0.7 eV, and the standard errors leave that out.", "A stack has a gap if r²SCAN gives it over 0.3 eV at its one k-point. The others are averaged in, and the mean is unsound if they are the majority.", "By our own rule, a cell is partly crystallised if its cations' strongest Bragg peak is over half a perfect crystal's. Glassy ones have 0.15 to 0.4 of it, and some lie between.", "The hybrid's gaps of these glasses can miss those of real films by about 2 eV either way. Silica's is 9.9 eV against a measured 8.9 (Afanas'ev and Stesmans, 2000)."], "caution": "Some of these results are doubtful; see the notes after them.", "this_stack": {"electron_barrier_ev": 1.374, "hole_barrier_ev": 0.737, "r2scan_gap_at_one_k_point_ev": 0.055}, "mean_of_all_stacks": {"electron_barrier_ev": 1.646, "hole_barrier_ev": 0.465, "percent_with_a_gap": 80.0}, "partly_crystallised": true, "strongest_bragg_peak_of_the_cations": 0.622, "mean_atom_of_the_channel_faces": {"bonds_to_insulator_anions": 2.0, "bonds_to_insulator_cations": 0.062, "bonds_along_the_face": 0.125, "share_with_under_four_bonds": 0.0}, "largest_force_left_ev_angstrom": 0.071, "quench_ps": 13.8, "structure_from_learned_potential": {"lattice_angstrom": [[11.81, 0.0, 0.0], [0.0, 11.81, 0.0], [0.0, 0.0, 33.028]], "sites_fractional": [["In", 0.0243, 0.0113, 0.4404], ["In", 0.2477, 0.2668, 0.4583], ["In", 0.9581, 0.4462, 0.4574], ["In", 0.2772, 0.7696, 0.4501], ["In", 0.4997, 0.0036, 0.4552], ["In", 0.7386, 0.2334, 0.4539], ["In", 0.502, 0.4877, 0.4448], ["In", 0.7391, 0.7265, 0.4416], ["P", 0.1194, 0.3785, 0.4082], ["P", 0.3737, 0.1332, 0.4088], ["P", 0.1324, 0.8651, 0.4025], ["P", 0.376, 0.6223, 0.4044], ["P", 0.6309, 0.3637, 0.4036], ["P", 0.8736, 0.1241, 0.4037], ["P", 0.6248, 0.8779, 0.4055], ["P", 0.8789, 0.6049, 0.4051], ["In", 0.0014, 0.252, 0.3585], ["In", 0.2553, 0.006, 0.3595], ["In", 0.9968, 0.7435, 0.3585], ["In", 0.2458, 0.4989, 0.3591], ["In", 0.4964, 0.2459, 0.359], ["In", 0.7504, 0.9993, 0.3577], ["In", 0.5004, 0.7499, 0.3583], ["In", 0.7475, 0.4954, 0.3573], ["P", 0.125, 0.125, 0.3129], ["P", 0.375, 0.375, 0.3129], ["P", 0.125, 0.625, 0.3129], ["P", 0.375, 0.875, 0.3129], ["P", 0.625, 0.125, 0.3129], ["P", 0.875, 0.375, 0.3129], ["P", 0.625, 0.625, 0.3129], ["P", 0.875, 0.875, 0.3129], ["In", 0.0, 0.0, 0.2682], ["In", 0.25, 0.25, 0.2682], ["In", 0.0, 0.5, 0.2682], ["In", 0.25, 0.75, 0.2682], ["In", 0.5, 0.0, 0.2682], ["In", 0.75, 0.25, 0.2682], ["In", 0.5, 0.5, 0.2682], ["In", 0.75, 0.75, 0.2682], ["P", 0.125, 0.375, 0.2235], ["P", 0.375, 0.125, 0.2235], ["P", 0.125, 0.875, 0.2235], ["P", 0.375, 0.625, 0.2235], ["P", 0.625, 0.375, 0.2235], ["P", 0.875, 0.125, 0.2235], ["P", 0.625, 0.875, 0.2235], ["P", 0.875, 0.625, 0.2235], ["In", 0.0, 0.25, 0.1788], ["In", 0.25, 0.0, 0.1788], ["In", 0.0, 0.75, 0.1788], ["In", 0.25, 0.5, 0.1788], ["In", 0.5, 0.25, 0.1788], ["In", 0.75, 0.0, 0.1788], ["In", 0.5, 0.75, 0.1788], ["In", 0.75, 0.5, 0.1788], ["P", 0.125, 0.125, 0.1341], ["P", 0.375, 0.375, 0.1341], ["P", 0.125, 0.625, 0.1341], ["P", 0.375, 0.875, 0.1341], ["P", 0.625, 0.125, 0.1341], ["P", 0.875, 0.375, 0.1341], ["P", 0.625, 0.625, 0.1341], ["P", 0.875, 0.875, 0.1341], ["In", 0.0005, 0.0015, 0.0897], ["In", 0.2524, 0.2486, 0.0896], ["In", 0.9977, 0.5024, 0.0911], ["In", 0.2547, 0.7491, 0.0907], ["In", 0.5011, 1.0, 0.0878], ["In", 0.7482, 0.2524, 0.0857], ["In", 0.5024, 0.5015, 0.087], ["In", 0.7464, 0.7515, 0.0885], ["P", 0.1392, 0.3932, 0.0476], ["P", 0.3672, 0.1221, 0.0425], ["P", 0.1351, 0.8809, 0.0489], ["P", 0.3927, 0.6463, 0.0447], ["P", 0.6263, 0.384, 0.0383], ["P", 0.8826, 0.1229, 0.0417], ["P", 0.6229, 0.8721, 0.0422], ["P", 0.8711, 0.619, 0.0458], ["In", 0.0067, 0.2747, 0.008], ["In", 0.282, 0.9563, 0.9971], ["In", 0.0097, 0.7451, 0.0107], ["In", 0.2501, 0.541, 0.0049], ["In", 0.5026, 0.2386, 0.9993], ["In", 0.7474, 0.99, 0.9969], ["In", 0.4626, 0.8001, 0.9874], ["In", 0.7711, 0.4992, 0.9892], ["Y", 0.5289, 0.7818, 0.8912], ["Y", 0.2601, 0.3273, 0.8253], ["O", 0.6276, 0.1401, 0.7667], ["O", 0.8477, 0.3471, 0.7501], ["O", 0.7035, 0.7154, 0.8734], ["N", 0.9807, 0.4943, 0.6385], ["N", 0.842, 0.5934, 0.72], ["Y", 0.0085, 0.7327, 0.5145], ["O", 0.9547, 0.0121, 0.5002], ["N", 0.4378, 0.2096, 0.9389], ["Y", 0.5404, 0.2465, 0.6342], ["Y", 0.9823, 0.1968, 0.7651], ["Y", 0.3366, 0.5573, 0.9028], ["Y", 0.2553, 0.8068, 0.6892], ["Y", 0.8147, 0.0648, 0.8693], ["O", 0.8362, 0.1545, 0.8104], ["Y", 0.2573, 0.727, 0.5736], ["Y", 0.7605, 0.0553, 0.6248], ["Y", 0.5264, 0.746, 0.6319], ["O", 0.105, 0.7359, 0.8038], ["N", 0.9546, 0.0518, 0.6346], ["O", 0.4145, 0.7045, 0.9347], ["N", 0.6027, 0.6267, 0.7819], ["Y", 0.7718, 0.0033, 0.7682], ["Y", 0.5101, 0.7374, 0.5153], ["Y", 0.7357, 0.2383, 0.7064], ["O", 0.637, 0.9006, 0.6185], ["Y", 0.2341, 0.0399, 0.765], ["O", 0.3296, 0.4508, 0.9591], ["O", 0.9159, 0.1895, 0.9078], ["O", 0.2309, 0.6938, 0.878], ["Y", 0.0899, 0.591, 0.8484], ["O", 0.5812, 0.873, 0.9446], ["Y", 0.7467, 0.5309, 0.8878], ["O", 0.6261, 0.8767, 0.5285], ["Y", 0.241, 0.2599, 0.6895], ["Y", 0.7041, 0.7668, 0.8082], ["O", 0.1447, 0.6582, 0.9767], ["Y", 0.7612, 0.786, 0.5763], ["O", 0.4205, 0.0436, 0.7613], ["Y", 0.2633, 0.2878, 0.9393], ["Y", 0.501, 0.2434, 0.5213], ["O", 0.4276, 0.3223, 0.581], ["Y", 0.9835, 0.6961, 0.6383], ["O", 0.5138, 0.5225, 0.8808], ["N", 0.9523, 0.7731, 0.5768], ["Y", 0.7763, 0.4952, 0.636], ["O", 0.863, 0.1005, 0.7229], ["O", 0.6261, 0.1517, 0.5832], ["O", 0.6415, 0.103, 0.6734], ["Y", 0.5002, 0.7432, 0.7423], ["O", 0.1741, 0.6674, 0.4869], ["O", 0.0409, 0.0264, 0.7731], ["Y", 0.2837, 0.0321, 0.8821], ["Y", 0.49, 0.5039, 0.8156], ["N", 0.312, 0.7208, 0.7485], ["Y", 0.9872, 0.2441, 0.6363], ["Y", 0.7698, 0.2409, 0.9432], ["O", 0.3985, 0.3798, 0.4827], ["Y", 0.2913, 0.7637, 0.8155], ["O", 0.3913, 0.6055, 0.5347], ["N", 0.1766, 0.3165, 0.6297], ["N", 0.63, 0.1144, 0.4876], ["O", 0.5794, 0.6448, 0.6921], ["Y", 0.7557, 0.7468, 0.6957], ["Y", 0.672, 0.2559, 0.8166], ["O", 0.8234, 0.781, 0.4954], ["O", 0.7242, 0.4382, 0.823], ["O", 0.6972, 0.9521, 0.8329], ["O", 0.5851, 0.4329, 0.6329], ["O", 0.6224, 0.3892, 0.535], ["O", 0.4302, 0.8172, 0.5791], ["O", 0.4616, 0.9768, 0.8785], ["N", 0.8531, 0.3291, 0.4919], ["O", 0.8793, 0.3612, 0.9781], ["Y", 0.8445, 0.7929, 0.9192], ["N", 0.2304, 0.9443, 0.8271], ["Y", 0.532, 0.3267, 0.8952], ["O", 0.0473, 0.2707, 0.7064], ["O", 0.9771, 0.9664, 0.8803], ["O", 0.1944, 0.9644, 0.9372], ["O", 0.9532, 0.2695, 0.5701], ["O", 0.9934, 0.7228, 0.8851], ["Y", 0.0227, 0.2002, 0.5126], ["O", 0.8128, 0.9818, 0.5647], ["O", 0.4823, 0.8006, 0.8234], ["O", 0.6161, 0.6153, 0.4731], ["Y", 0.2505, 0.001, 0.5151], ["N", 0.6628, 0.1909, 0.8832], ["O", 0.1032, 0.611, 0.7032], ["O", 0.7917, 0.6222, 0.9448], ["N", 0.5874, 0.372, 0.7261], ["O", 0.8117, 0.4647, 0.5736], ["O", 0.1296, 0.1027, 0.557], ["Y", 0.7414, 0.5265, 0.5174], ["O", 0.9335, 0.4668, 0.8725], ["Y", 0.9807, 0.4595, 0.7085], ["O", 0.941, 0.814, 0.6952], ["N", 0.3855, 0.1047, 0.5437], ["Y", 0.4959, 0.4955, 0.5763], ["Y", 0.0002, 0.0336, 0.9411], ["Y", 0.7055, 0.4987, 0.7515], ["Y", 0.1982, 0.5124, 0.6377], ["Y", 0.9145, 0.4171, 0.8086], ["O", 0.2611, 0.2343, 0.7656], ["O", 0.629, 0.6388, 0.5606], ["Y", 0.5747, 0.0541, 0.9243], ["N", 0.7887, 0.0025, 0.9353], ["O", 0.1002, 0.2126, 0.9585], ["N", 0.1941, 0.9769, 0.7039], ["N", 0.0372, 0.5245, 0.7803], ["O", 0.2236, 0.2069, 0.8794], ["Y", 0.0393, 0.3108, 0.8882], ["O", 0.44, 0.8431, 0.6799], ["Y", 0.4792, 0.4887, 0.6832], ["O", 0.1554, 0.8597, 0.5425], ["N", 0.9756, 0.8518, 0.9628], ["N", 0.4209, 0.192, 0.6855], ["Y", 0.5034, 0.0116, 0.7015], ["Y", 0.7673, 0.2865, 0.5653], ["Y", 0.9863, 0.6998, 0.7505], ["Y", 0.4601, 0.2405, 0.752], ["N", 0.7873, 0.278, 0.6407], ["Y", 0.0041, 0.9643, 0.5745], ["N", 0.4728, 0.3089, 0.8249], ["N", 0.6303, 0.8845, 0.7492], ["O", 0.6822, 0.4024, 0.9306], ["N", 0.7752, 0.6892, 0.6351], ["N", 0.1633, 0.3318, 0.5156], ["Y", 0.2475, 0.5088, 0.5097], ["O", 0.6452, 0.1406, 0.9823], ["O", 0.2979, 0.4438, 0.7015], ["Y", 0.0058, 0.4565, 0.5666], ["O", 0.1519, 0.1092, 0.4696], ["Y", 0.2255, 0.5531, 0.7521], ["O", 0.4014, 0.5894, 0.6289], ["Y", 0.5197, 0.9805, 0.8112], ["Y", 0.0371, 0.8992, 0.8228], ["Y", 0.5236, 0.9835, 0.5668], ["O", 0.8746, 0.8299, 0.787], ["Y", 0.7688, 0.9709, 0.5012], ["O", 0.1896, 0.4282, 0.8912], ["Y", 0.2515, 0.2436, 0.5727], ["Y", 0.0071, 0.9885, 0.6947], ["N", 0.3891, 0.8758, 0.4845], ["N", 0.2985, 0.5214, 0.8178], ["Y", 0.1295, 0.78, 0.9262], ["N", 0.1716, 0.5516, 0.5709], ["O", 0.1793, 0.7295, 0.6342], ["O", 0.0498, 0.2923, 0.8226], ["O", 0.9415, 0.555, 0.51]]}, "structure_after_r2scan": {"lattice_angstrom": [[11.81, 0.0, 0.0], [0.0, 11.81, 0.0], [0.0, 0.0, 33.028]], "sites_fractional": [["In", 0.0186, 0.014, 0.4392], ["In", 0.2429, 0.2657, 0.4573], ["In", 0.9516, 0.4471, 0.4561], ["In", 0.2686, 0.7664, 0.4484], ["In", 0.4935, 0.0023, 0.4546], ["In", 0.7336, 0.2334, 0.4519], ["In", 0.4962, 0.4873, 0.444], ["In", 0.7346, 0.7252, 0.4415], ["P", 0.116, 0.3791, 0.4074], ["P", 0.3701, 0.1335, 0.4081], ["P", 0.127, 0.8672, 0.4014], ["P", 0.3736, 0.6225, 0.4031], ["P", 0.6267, 0.3659, 0.4024], ["P", 0.8703, 0.1264, 0.4017], ["P", 0.6225, 0.8779, 0.4052], ["P", 0.8759, 0.6058, 0.4045], ["In", 0.0014, 0.2521, 0.3584], ["In", 0.2536, 0.0054, 0.3597], ["In", 0.9951, 0.7423, 0.3586], ["In", 0.2441, 0.4978, 0.3591], ["In", 0.4947, 0.2448, 0.359], ["In", 0.7486, 0.9972, 0.3576], ["In", 0.5002, 0.7495, 0.3585], ["In", 0.7464, 0.4953, 0.3572], ["P", 0.125, 0.125, 0.3129], ["P", 0.375, 0.375, 0.3129], ["P", 0.125, 0.625, 0.3129], ["P", 0.375, 0.875, 0.3129], ["P", 0.625, 0.125, 0.3129], ["P", 0.875, 0.375, 0.3129], ["P", 0.625, 0.625, 0.3129], ["P", 0.875, 0.875, 0.3129], ["In", 0.0, 0.0, 0.2682], ["In", 0.25, 0.25, 0.2682], ["In", 0.0, 0.5, 0.2682], ["In", 0.25, 0.75, 0.2682], ["In", 0.5, 0.0, 0.2682], ["In", 0.75, 0.25, 0.2682], ["In", 0.5, 0.5, 0.2682], ["In", 0.75, 0.75, 0.2682], ["P", 0.125, 0.375, 0.2235], ["P", 0.375, 0.125, 0.2235], ["P", 0.125, 0.875, 0.2235], ["P", 0.375, 0.625, 0.2235], ["P", 0.625, 0.375, 0.2235], ["P", 0.875, 0.125, 0.2235], ["P", 0.625, 0.875, 0.2235], ["P", 0.875, 0.625, 0.2235], ["In", 0.0, 0.25, 0.1788], ["In", 0.25, 0.0, 0.1788], ["In", 0.0, 0.75, 0.1788], ["In", 0.25, 0.5, 0.1788], ["In", 0.5, 0.25, 0.1788], ["In", 0.75, 0.0, 0.1788], ["In", 0.5, 0.75, 0.1788], ["In", 0.75, 0.5, 0.1788], ["P", 0.125, 0.125, 0.1341], ["P", 0.375, 0.375, 0.1341], ["P", 0.125, 0.625, 0.1341], ["P", 0.375, 0.875, 0.1341], ["P", 0.625, 0.125, 0.1341], ["P", 0.875, 0.375, 0.1341], ["P", 0.625, 0.625, 0.1341], ["P", 0.875, 0.875, 0.1341], ["In", 0.0014, 0.0008, 0.0893], ["In", 0.2503, 0.25, 0.0893], ["In", 0.9991, 0.5015, 0.0907], ["In", 0.2559, 0.7472, 0.0897], ["In", 0.5011, 0.9982, 0.087], ["In", 0.7468, 0.252, 0.0861], ["In", 0.5015, 0.501, 0.0867], ["In", 0.7454, 0.7525, 0.0882], ["P", 0.1353, 0.3904, 0.0446], ["P", 0.3603, 0.119, 0.0416], ["P", 0.1337, 0.878, 0.0476], ["P", 0.3884, 0.6392, 0.0414], ["P", 0.6249, 0.3817, 0.0376], ["P", 0.8785, 0.1211, 0.0414], ["P", 0.6199, 0.8677, 0.0399], ["P", 0.8712, 0.6192, 0.0455], ["In", 0.9932, 0.2763, 0.0064], ["In", 0.28, 0.9495, 0.9953], ["In", 0.0062, 0.7457, 0.0086], ["In", 0.2409, 0.5399, 0.0001], ["In", 0.5029, 0.2314, 0.9999], ["In", 0.7481, 0.99, 0.9959], ["In", 0.4578, 0.791, 0.9851], ["In", 0.7691, 0.5, 0.9908], ["Y", 0.5102, 0.7708, 0.8895], ["Y", 0.2369, 0.3336, 0.8244], ["O", 0.6152, 0.1381, 0.7611], ["O", 0.8348, 0.3461, 0.7474], ["O", 0.6874, 0.7112, 0.8719], ["N", 0.9725, 0.4957, 0.637], ["N", 0.8237, 0.5865, 0.7122], ["Y", 0.0033, 0.7282, 0.5151], ["O", 0.9461, 0.0161, 0.4981], ["N", 0.434, 0.1981, 0.9397], ["Y", 0.5334, 0.2493, 0.632], ["Y", 0.9717, 0.1937, 0.7646], ["Y", 0.3138, 0.5532, 0.8978], ["Y", 0.2473, 0.8075, 0.6871], ["Y", 0.8047, 0.0656, 0.8673], ["O", 0.8233, 0.1573, 0.8075], ["Y", 0.2517, 0.7237, 0.5743], ["Y", 0.75, 0.0538, 0.6234], ["Y", 0.5168, 0.747, 0.6309], ["O", 0.0947, 0.7334, 0.7984], ["N", 0.9444, 0.0517, 0.6333], ["O", 0.395, 0.6969, 0.9324], ["N", 0.5977, 0.6255, 0.7794], ["Y", 0.7591, 0.999, 0.7664], ["Y", 0.501, 0.7376, 0.5141], ["Y", 0.7218, 0.2338, 0.7063], ["O", 0.6281, 0.9005, 0.6164], ["Y", 0.2226, 0.038, 0.7633], ["O", 0.3, 0.4396, 0.9518], ["O", 0.8979, 0.1953, 0.9036], ["O", 0.2127, 0.6955, 0.8738], ["Y", 0.062, 0.595, 0.8472], ["O", 0.5788, 0.8554, 0.9406], ["Y", 0.7264, 0.5264, 0.8869], ["O", 0.6159, 0.8797, 0.5261], ["Y", 0.2257, 0.2676, 0.6891], ["Y", 0.6895, 0.7667, 0.8086], ["O", 0.134, 0.655, 0.9714], ["Y", 0.7514, 0.7859, 0.5749], ["O", 0.4091, 0.0409, 0.7604], ["Y", 0.2601, 0.2634, 0.9481], ["Y", 0.4953, 0.2417, 0.52], ["O", 0.4184, 0.322, 0.5785], ["Y", 0.9699, 0.6982, 0.6395], ["O", 0.4954, 0.5199, 0.8777], ["N", 0.942, 0.7734, 0.577], ["Y", 0.7652, 0.496, 0.6365], ["O", 0.8496, 0.1004, 0.7211], ["O", 0.616, 0.1529, 0.5806], ["O", 0.6258, 0.1067, 0.6694], ["Y", 0.4901, 0.7435, 0.7423], ["O", 0.1605, 0.6605, 0.4815], ["O", 0.0274, 0.0212, 0.7696], ["Y", 0.2671, 0.0351, 0.881], ["Y", 0.4825, 0.4965, 0.813], ["N", 0.3019, 0.7235, 0.7456], ["Y", 0.9755, 0.2435, 0.636], ["Y", 0.7557, 0.2417, 0.9409], ["O", 0.393, 0.3781, 0.4802], ["Y", 0.2783, 0.7633, 0.8135], ["O", 0.3817, 0.604, 0.5317], ["N", 0.1639, 0.3173, 0.6274], ["N", 0.6243, 0.1148, 0.4843], ["O", 0.5598, 0.6464, 0.6898], ["Y", 0.7381, 0.7488, 0.6952], ["Y", 0.6547, 0.2485, 0.8152], ["O", 0.8198, 0.7829, 0.4941], ["O", 0.7045, 0.4285, 0.8207], ["O", 0.6813, 0.9548, 0.8285], ["O", 0.5725, 0.4359, 0.6316], ["O", 0.6149, 0.3881, 0.533], ["O", 0.423, 0.8163, 0.5764], ["O", 0.4433, 0.9705, 0.8791], ["N", 0.8462, 0.3302, 0.4899], ["O", 0.8732, 0.364, 0.9725], ["Y", 0.8196, 0.7888, 0.9213], ["N", 0.2203, 0.9453, 0.8251], ["Y", 0.513, 0.3177, 0.894], ["O", 0.0346, 0.2697, 0.7046], ["O", 0.9792, 0.9839, 0.8763], ["O", 0.1831, 0.9651, 0.9356], ["O", 0.9436, 0.2684, 0.5692], ["O", 0.9724, 0.7357, 0.8805], ["Y", 0.0151, 0.2005, 0.5121], ["O", 0.8056, 0.9826, 0.5636], ["O", 0.4739, 0.8027, 0.8191], ["O", 0.6108, 0.6153, 0.4715], ["Y", 0.2415, 0.9969, 0.5134], ["N", 0.6437, 0.1803, 0.8803], ["O", 0.0847, 0.617, 0.7025], ["O", 0.7725, 0.616, 0.9438], ["N", 0.5674, 0.3723, 0.725], ["O", 0.8014, 0.4648, 0.5734], ["O", 0.1227, 0.0991, 0.5553], ["Y", 0.7339, 0.5244, 0.5166], ["O", 0.9113, 0.469, 0.8713], ["Y", 0.9675, 0.4573, 0.7096], ["O", 0.9219, 0.8158, 0.6943], ["N", 0.3783, 0.102, 0.5404], ["Y", 0.4869, 0.4963, 0.5744], ["Y", 0.9865, 0.0346, 0.9389], ["Y", 0.6944, 0.4944, 0.7487], ["Y", 0.18, 0.5145, 0.6371], ["Y", 0.8957, 0.4036, 0.8102], ["O", 0.2429, 0.2312, 0.7634], ["O", 0.6197, 0.6387, 0.5578], ["Y", 0.5662, 0.0438, 0.9245], ["N", 0.7792, 0.9994, 0.9322], ["O", 0.0805, 0.2103, 0.9556], ["N", 0.1801, 0.9765, 0.7015], ["N", 0.0077, 0.5217, 0.7786], ["O", 0.2198, 0.2209, 0.8836], ["Y", 0.0301, 0.3171, 0.8916], ["O", 0.4283, 0.8489, 0.6771], ["Y", 0.4613, 0.4921, 0.6811], ["O", 0.148, 0.8524, 0.5402], ["N", 0.9614, 0.8495, 0.9604], ["N", 0.4091, 0.2047, 0.6835], ["Y", 0.5053, 0.0063, 0.703], ["Y", 0.7584, 0.2863, 0.5652], ["Y", 0.9672, 0.6989, 0.7494], ["Y", 0.4423, 0.2372, 0.7528], ["N", 0.7744, 0.2787, 0.6388], ["Y", 0.9952, 0.9634, 0.5739], ["N", 0.4584, 0.3006, 0.8215], ["N", 0.6259, 0.8825, 0.7399], ["O", 0.6619, 0.3933, 0.9258], ["N", 0.7581, 0.6901, 0.6336], ["N", 0.159, 0.3281, 0.5142], ["Y", 0.2364, 0.5084, 0.5084], ["O", 0.6411, 0.1344, 0.9807], ["O", 0.2775, 0.4508, 0.6984], ["Y", 0.9942, 0.4557, 0.5666], ["O", 0.1466, 0.109, 0.4679], ["Y", 0.2101, 0.5611, 0.751], ["O", 0.3896, 0.5932, 0.6252], ["Y", 0.5012, 0.9846, 0.8145], ["Y", 0.0254, 0.8965, 0.8216], ["Y", 0.514, 0.9825, 0.5663], ["O", 0.8598, 0.8272, 0.7859], ["Y", 0.7616, 0.9717, 0.5002], ["O", 0.1577, 0.4512, 0.8785], ["Y", 0.2441, 0.2399, 0.5716], ["Y", 0.9923, 0.9882, 0.6943], ["N", 0.3809, 0.8742, 0.4816], ["N", 0.2939, 0.5191, 0.8117], ["Y", 0.1133, 0.7827, 0.9233], ["N", 0.1583, 0.5545, 0.5683], ["O", 0.1675, 0.7276, 0.6334], ["O", 0.0385, 0.2879, 0.8232], ["O", 0.933, 0.5528, 0.5092]]}, "definitions": "The barrier for holes is the channel's valence edge less the insulator's, and that for electrons is the insulator's conduction edge less the channel's. By our own rule, the glass's valence edge passes over one filled level for every 20 anions, which in oxides usually puts it 0.2 to 0.7 eV under the highest, and with nitrogen can put it further. Its conduction edge passes over up to as many empty levels that are spread over fewer than ten atoms.", "notes_on_the_results": {"caveats": ["Half or more of this design's stacks partly crystallised, so its mean barriers aren't those of a wholly amorphous insulator."]}, "run_times": ["r²SCAN and HSE06 on the channel's crystal in our DFT code (8 atoms): 28 s on 16 vCPUs (AMD EPYC).", "melt, quench and vibrations of the glass with PET-MAD, 6 runs (99 atoms): 997 to 1,136 s each on 4 vCPUs (Intel Xeon).", "r²SCAN relaxation of the glass in our DFT code, 6 runs (99 atoms): 90 to 743 s each on 16 vCPUs (AMD EPYC).", "levels of the glass in our DFT code, once with HSE06 and twice with dielectric-dependent PBE0, 6 runs (99 atoms): 201 to 365 s each on 16 vCPUs (AMD EPYC).", "melt and quench of the insulator on the channel with PET-MAD, 10 runs (239 atoms): 872 to 1,467 s each on 16 vCPUs (AMD EPYC).", "r²SCAN relaxation of the stack in our DFT code, 10 runs (239 atoms): 230 to 453 s each on 16 vCPUs (AMD EPYC)."]}